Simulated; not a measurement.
{"conductor": "RhAl (CsCl type)", "grain_boundary": "asymmetric 48.9° boundary (1 -4 0)/(-10 -2 7) (Σ51)", "series": ["Asymmetric high-angle grain boundaries in RhAl (CsCl type)", "The asymmetric 48.9° boundary (1 -4 0)/(-10 -2 7) (Σ51) in cubic conductors"], "method_of_the_energies": "Plane-wave PAW DFT in our DFT code, at 0 K, without vibrations or spin–orbit coupling. The periodic cell has 272 atoms, and two boundaries about 17 Å apart, which an inversion makes alike. r²SCAN relaxed its atoms (to 0.015 eV/Å, on a coarser mesh, and without the program's test for saddles) and its third vector. The energies are single points on a mesh of 18 k-points in the whole zone, in a single layer along the normal, with a Gaussian smearing of 0.15 eV extrapolated to none, and with the search for lower electronic states on. Those in PBEsol and RPBE are on r²SCAN's structures, scaled evenly to each method's own bulk volume. The plane waves fade out smoothly around 450 eV in r²SCAN, 450 eV in PBEsol and 450 eV in RPBE. The boundary's energy is the excess over the perfect crystal, on the same k-points in the plane, so that much of their error cancels.", "method_of_the_resistance": "Landauer transmission at zero bias between two semi-infinite perfect crystals, from plane-wave PAW DFT in our DFT code, in r²SCAN, PBEsol and LAK (the meta-GGA of Lebeda, Aschebrock and Kümmel), all on one structure. The junction's potential comes from a slab of 389 atoms, with about 15 Å or more of each crystal, k-points that span 38 Å or more, a Gaussian smearing of 0.1 eV and no search for lower electronic states. Each crystal's potential comes from a bulk run of its own. The plane waves fade out smoothly around 450 eV in r²SCAN, 360 eV in PBEsol and 570 eV in LAK. The conductance per area, G, is averaged over the electrons' energies at 300 K, with the atoms at rest, and is summed over 50 inequivalent k-points in r²SCAN, on a fixed mesh of 12×8. With G₁ and G₂ the perfect crystals' ballistic conductances, the specific resistance is 1/G − (1/G₁ + 1/G₂)/2, a formula that takes the arriving electrons' directions to be randomised. 1 fΩ m² is 10⁻¹⁵ Ω m². The junction is one boundary of the periodic cell, cut midway to the next on each side, and not relaxed again. The program's second, refined self-consistent run was left out.", "structure_found_by": "Learned potentials only proposed the structures. 4 independent searches, and one more from their best, made 14,684 trials on the learned NEP89 and PET-MAD-XS, many with annealing, that varied the grains' slide and the boundary's number of atoms, and exchanged unlike atoms, at the crystal's own composition. The learned PET-MAD ranked the best, and another learned potential annealed the lowest again. r²SCAN relaxed 17 candidates, and this is the lowest that ended soundly, as the relaxation's mesh ranked them. No larger repeat was tried, and the search kept the boundary to a layer about 10 Å thick.", "tests": "These tests began from our usual meshes, which have a single layer of k-points along the normal. We tested one randomly drawn high-angle boundary in each of nine conductors, in r²SCAN. Grains about 1.7 times as thick changed the energy by at most 3%. Outside MoSi2, they changed the resistance by 4% in Cu and by under 2% in the rest. In six, 18 Å of each crystal in place of 11, and a finer sum over k-points, each changed the resistance by under 1%. MoSi2's changed by 7% with a longer slab and by 2% with a finer sum. Searches twice as long, from other seeds, changed the energy by at most 1.9% for eight boundaries in elemental metals and eight in compounds, but two of their resistances by 5 and 9%. For one boundary each in CoAl, RhAl, IrAl, NiSi and NiSi2, 22 Å of each crystal in place of 15 changed the resistance by at most 0.4%, though a crystal's potential had strayed by up to 0.5 eV. On 15 ordered grain boundaries in 11 conductors, 25 Å of each crystal in the slab changed the resistance by at most 0.5%. As a second code, SIESTA with TBtrans repeated 21 of our smaller general boundaries and faults in PBEsol, on the same structures and by the same formula. Of those, 9 had guests, and all were drawn at random. Our DFT code's whole resistance differed from SIESTA's by a median 0.9%, and by at most 19%.", "lab_check": "We found no usable measurement of the resistance of a boundary or fault in such a compound. On elemental metals' clean boundaries this method missed its lab check, as in earlier studies, since real polycrystals resisted up to several times as much. These energies haven't been compared with measurements.", "geometry": {"chosen": "At random, from the boundaries with unlike planes on the two sides that fit a small periodic cell, are turned by over 15° and lie over 10° from a symmetric one, leaving out those near Σ3 to Σ11. It stands for a general boundary, but isn't a draw from a real film's.", "lower grain": {"plane": "(1 -4 0)", "along_x": "[0 0 -1]"}, "upper grain": {"plane": "(-10 -2 7)", "along_x": "[-1 -2 -2]"}, "disorientation_deg": 48.9, "that_smallest_equivalent_rotation's_axis_from_the_boundary's_normal_deg": 46, "sigma": 51, "largest_strain_of_either_grain_in_the_plane_percent": 0.0, "r²SCAN_lattice_constants_A": [2.979, 2.979, 2.979]}, "energy_J_m2": {"r²SCAN": 1.84, "PBEsol": 1.8, "RPBE": 1.55}, "resistance": {"r²SCAN": {"specific_resistance_fOhm_m2": 4.24, "conductance_per_fOhm_m2": 0.1534, "perfect_crystal's_ballistic_conductance_per_fOhm_m2": {"lower grain": 0.458, "upper grain": 0.422}, "percent_of_channels_reflected": {"lower grain": 66.5, "upper grain": 63.7}, "percent_that_must_reflect_for_want_of_a_channel_at_the_same_wavevector_of_this_cell": {"lower grain": 12.0, "upper grain": 5.0}, "change_in_the_resistance_on_every_other_k_point_percent": -0.3}, "PBEsol": {"specific_resistance_fOhm_m2": 4.05, "conductance_per_fOhm_m2": 0.1595, "perfect_crystal's_ballistic_conductance_per_fOhm_m2": {"lower grain": 0.469, "upper grain": 0.433}, "percent_of_channels_reflected": {"lower grain": 66.0, "upper grain": 63.2}, "percent_that_must_reflect_for_want_of_a_channel_at_the_same_wavevector_of_this_cell": {"lower grain": 12.0, "upper grain": 4.0}, "change_in_the_resistance_on_every_other_k_point_percent": 0.4}, "LAK": {"specific_resistance_fOhm_m2": 4.57, "conductance_per_fOhm_m2": 0.1443, "perfect_crystal's_ballistic_conductance_per_fOhm_m2": {"lower grain": 0.442, "upper grain": 0.407}, "percent_of_channels_reflected": {"lower grain": 67.4, "upper grain": 64.5}, "percent_that_must_reflect_for_want_of_a_channel_at_the_same_wavevector_of_this_cell": {"lower grain": 13.0, "upper grain": 5.0}, "change_in_the_resistance_on_every_other_k_point_percent": -1.0}}, "its_range_across_methods_as_percent_of_their_mean": 12.1, "resistivity_that_one_such_boundary_across_a_line_every_10_nm_would_add_uOhm_cm": {"r²SCAN": 42.4, "PBEsol": 40.5, "LAK": 45.7}, "resistance_over_that_of_a_wall_that_scatters_every_electron_at_random": {"r²SCAN": 1.9, "PBEsol": 1.8, "LAK": 1.9}, "copper_by_the_same_methods": {"of": "the same boundary", "specific_resistance_fOhm_m2": {"r²SCAN": 0.196, "PBEsol": 0.195, "LAK": 0.204}, "this_one's_over_that": {"r²SCAN": 22, "PBEsol": 21, "LAK": 22}}, "another_form_of_this_boundary": {"about": "In r²SCAN, the next form, as the relaxation's mesh ranked them.", "energy_J_m2": 1.86, "specific_resistance_fOhm_m2": 4.36}, "the_boundary": {"about": "In r²SCAN, against the perfect crystal with as many atoms. An atom is disturbed if its dozen or so nearest neighbours lie, as a root mean square, over 0.26 Å from their places on either side, where one of the wrong element counts as missing.", "repeat's_area_A2": 109.7, "excess_volume_A3_per_A2": 0.54, "disturbed_atoms_per_nm2": 42.8, "thickness_of_their_layer_A": 7.1, "change_in_pairs_within_2.78_A_per_nm2": {"Al–Al": 7.3, "Al–Rh": -29.2, "Rh–Rh": 2.7}, "shortest_distances_A": {"Al–Al": {"here": 2.59, "in_the_bulk": 2.98}, "Al–Rh": {"here": 2.28, "in_the_bulk": 2.58}, "Rh–Rh": {"here": 2.7, "in_the_bulk": 2.98}}, "roomiest_hole's_distance_to_its_atoms_A": {"here": 2.22, "in_the_bulk": 1.67}}, "structure": {"repeat_in_the_plane_A": [[8.9356, 0.0, 0.0], [0.0, 12.2808, 0.0]], "lower_crystal": {"fills_the_heights_below_A": -0.181, "vectors_A": [[-2.9785, 0.0, 0.0], [0.0, -12.2808, 0.0], [0.0, 2.8896, 0.7224]], "atoms_A": [["Rh", 2.979, -1.806, 1.084], ["Al", 1.489, 0.0, 0.0]]}, "atoms_between_A": [["Al", 1.488, -0.001, -0.003], ["Al", 4.468, 0.0, 0.0], ["Al", 7.448, 0.001, 0.003], ["Rh", 2.979, 7.587, 0.35], ["Rh", 0.001, 7.587, 0.358], ["Rh", 5.958, 7.583, 0.363], ["Al", 1.485, 2.884, 0.719], ["Al", 4.467, 2.884, 0.721], ["Al", 7.445, 2.883, 0.723], ["Rh", 2.979, 10.473, 1.08], ["Rh", 0.0, 10.473, 1.09], ["Rh", 5.96, 10.47, 1.094], ["Al", 1.488, 5.778, 1.448], ["Al", 4.469, 5.775, 1.453], ["Al", 7.449, 5.776, 1.455], ["Rh", 2.973, 1.081, 1.785], ["Rh", 5.957, 1.079, 1.793], ["Rh", -0.002, 1.075, 1.809], ["Al", 4.474, 8.662, 2.178], ["Al", 1.491, 8.661, 2.179], ["Al", 7.447, 8.657, 2.182], ["Rh", 2.973, 3.959, 2.52], ["Rh", -0.004, 3.963, 2.519], ["Rh", 5.956, 3.961, 2.526], ["Al", 1.485, 11.548, 2.912], ["Al", 4.468, 11.555, 2.915], ["Al", 7.446, 11.549, 2.92], ["Rh", 2.986, 6.859, 3.222], ["Rh", 0.006, 6.862, 3.24], ["Rh", 5.962, 6.854, 3.254], ["Al", 4.45, 2.147, 3.627], ["Al", 1.479, 2.145, 3.636], ["Al", 7.442, 2.146, 3.64], ["Rh", 2.985, 9.732, 3.95], ["Rh", 5.97, 9.731, 3.991], ["Rh", -0.007, 9.723, 3.993], ["Al", 1.505, 5.032, 4.33], ["Al", 4.457, 5.023, 4.334], ["Al", 7.441, 5.052, 4.352], ["Rh", 2.961, 0.367, 4.642], ["Rh", 5.964, 0.358, 4.664], ["Rh", 8.921, 0.335, 4.714], ["Al", 4.498, 7.914, 5.11], ["Al", 1.495, 7.929, 5.128], ["Al", 7.453, 7.931, 5.144], ["Rh", 8.92, 3.227, 5.402], ["Rh", 5.934, 3.224, 5.405], ["Rh", 2.944, 3.232, 5.438], ["Al", 1.471, 10.759, 5.769], ["Al", 4.491, 10.783, 5.812], ["Al", 7.467, 10.752, 5.869], ["Rh", 2.974, 6.068, 6.085], ["Rh", 0.049, 6.058, 6.099], ["Rh", 5.922, 6.085, 6.113], ["Al", 4.481, 1.516, 6.524], ["Al", 1.418, 1.458, 6.598], ["Al", 7.421, 1.433, 6.657], ["Rh", 3.052, 8.941, 6.838], ["Rh", 5.982, 8.989, 6.974], ["Rh", 0.069, 8.885, 7.024], ["Al", 7.383, 4.254, 7.172], ["Al", 4.38, 4.328, 7.294], ["Rh", 2.956, 11.979, 7.35], ["Al", 1.414, 4.351, 7.425], ["Rh", 5.932, 11.918, 7.462], ["Rh", 8.901, 11.82, 7.588], ["Al", 7.519, 6.957, 7.773], ["Al", 1.848, 7.048, 8.038], ["Rh", 8.915, 2.502, 8.387], ["Rh", 2.949, 2.593, 8.387], ["Rh", 5.907, 2.594, 8.456], ["Al", 1.702, 10.225, 8.457], ["Al", 4.54, 7.822, 8.765], ["Rh", 5.724, 5.47, 8.99], ["Al", 4.413, 0.625, 9.08], ["Rh", 4.188, 10.341, 9.113], ["Al", 6.741, 10.355, 9.201], ["Al", 7.706, 4.276, 9.744], ["Rh", 6.976, 7.93, 9.765], ["Al", 8.532, 0.213, 9.901], ["Rh", 1.184, 4.732, 10.136], ["Rh", 0.083, 9.866, 10.165], ["Al", 0.441, 7.293, 10.227], ["Al", 3.752, 4.297, 10.304], ["Al", 1.516, 2.204, 10.398], ["Rh", 2.139, 11.947, 10.487], ["Rh", 3.05, 6.846, 10.643], ["Al", 2.6, 9.346, 10.752], ["Rh", 4.053, 1.856, 11.082], ["Al", 4.578, 11.51, 11.268], ["Al", 5.527, 6.506, 11.3], ["Rh", 5.036, 9.025, 11.4], ["Al", 6.518, 1.504, 11.46], ["Rh", 6.048, 3.976, 11.519], ["Rh", 7.046, 11.278, 11.757], ["Rh", 8.018, 6.125, 11.953], ["Al", 7.546, 8.741, 11.963], ["Al", 8.579, 3.615, 12.108], ["Rh", 0.082, 1.094, 12.224], ["Al", 0.617, 10.887, 12.328], ["Al", 1.591, 5.76, 12.462], ["Rh", 1.086, 8.306, 12.495], ["Rh", 2.072, 3.272, 12.694], ["Al", 2.567, 0.731, 12.776], ["Rh", 3.046, 10.479, 13.024], ["Al", 3.565, 7.903, 13.025], ["Rh", 4.037, 5.415, 13.15], ["Al", 4.563, 2.907, 13.287], ["Rh", 5.059, 0.374, 13.456], ["Al", 5.568, 10.117, 13.562], ["Rh", 6.06, 7.56, 13.694], ["Al", 6.532, 5.046, 13.74], ["Rh", 7.053, 2.519, 13.892], ["Al", 7.544, -0.001, 14.012], ["Rh", 8.054, 9.754, 14.2], ["Al", 8.527, 7.2, 14.243], ["Rh", 0.093, 4.705, 14.381], ["Al", 0.608, 2.168, 14.475], ["Rh", 1.092, 11.913, 14.66], ["Al", 1.585, 9.377, 14.774], ["Rh", 2.07, 6.855, 14.855], ["Al", 2.576, 4.336, 14.953], ["Rh", 3.078, 1.799, 15.105], ["Al", 3.577, 11.556, 15.245], ["Rh", 4.072, 9.012, 15.366], ["Al", 4.556, 6.482, 15.433], ["Rh", 5.065, 3.963, 15.577], ["Al", 5.563, 1.438, 15.702], ["Rh", 6.059, 11.185, 15.846], ["Al", 6.552, 8.648, 15.956], ["Rh", 7.048, 6.125, 16.071], ["Al", 7.547, 3.603, 16.167], ["Rh", 8.042, 1.074, 16.302], ["Al", 8.548, 10.826, 16.457], ["Rh", 0.099, 8.286, 16.574], ["Al", 0.597, 5.772, 16.672], ["Rh", 1.09, 3.243, 16.766], ["Al", 1.591, 0.707, 16.911]], "upper_crystal": {"fills_the_heights_above_A": 16.971, "vectors_A": [[8.9356, 0.0, 0.0], [0.0, 12.2808, 0.0], [0.9928, -5.0568, 0.2408]], "atoms_A": [["Rh", 4.074, 0.345, 17.513], ["Al", 1.591, 0.707, 16.911]]}}, "run_times": ["r²SCAN relaxation of the bulk, in our DFT code (2 atoms): 7 s on 16 vCPUs (AMD EPYC).", "search for the boundary's low forms, on the learned potentials NEP89, PET-MAD-XS and PET-MAD, 5 runs: 6,249 to 6,335 s each on 32 vCPUs (AMD EPYC).", "anneals by molecular dynamics, and relaxations with a learned potential, and not DFT, 3 runs (258 to 272 atoms): 607 to 785 s each on one shared H100.", "r²SCAN relaxation of a form of the boundary, in our DFT code, 17 runs (248 to 272 atoms): 11 to 24 s each on one H100.", "r²SCAN single points of the grains' perfect crystals, in our DFT code, 2 runs (2 atoms): 12 to 13 s each on one H100.", "r²SCAN single point of the bicrystal, in our DFT code, 2 runs (268 to 272 atoms): 62 to 95 s each on one H100.", "PBEsol relaxation of the bulk, in our DFT code (2 atoms): 8 s on one H200.", "PBEsol single point of the bicrystal, in our DFT code (272 atoms): 52 s on one H100.", "PBEsol single points of the grains' perfect crystals, in our DFT code (2 atoms): 12 s on one H100.", "RPBE relaxation of the bulk, in our DFT code (2 atoms): 7 s on one H200.", "RPBE single point of the bicrystal, in our DFT code (272 atoms): 36 s on one H100.", "RPBE single points of the grains' perfect crystals, in our DFT code (2 atoms): 13 s on one H100.", "r²SCAN transmission in our DFT code, 2 runs (387 to 389 atoms): 196 to 222 s each on one H100.", "PBEsol transmission in our DFT code (389 atoms): 212 s on one H100.", "LAK transmission in our DFT code (389 atoms): 265 s on one H100."]}